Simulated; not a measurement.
{"formula": "CsK2As", "space_group": "Fm-3m", "property": "orbital make-up of the electronic states", "method": {"name": "r²SCAN+rVV10, with Löwdin's projections of the states", "program": "our DFT code", "known_error": "In our tests on 61 crystals, our DFT code and VASP agreed within 0.05 eV on a centre and 1 point on a share nine times in ten, but another choice of orbitals often changes a share by 10 to 60% of itself, and typically moves a centre by 0.1 eV, or by 0.3 for an early metal's d and 0.7 for a metal's p."}, "notes": ["Our DFT code projects the states on free atoms' orbitals, made orthogonal by Löwdin's method, and our own script averages over energy, so counts and shares are approximate.", "A shell's centre is the mean energy of the middle 80% of its filled states, over all its element's atoms, and its marks are the means around their 10% and 90% points. Its count includes its share of the bonds, so a formally empty shell has one too.", "Energies are from the valence-band top, and states are counted down to −17 eV. A shell may have gaps between its marks, so its centre is a mean and needn't be a level. Weight in a distant band can pull a mark far out, and the centre too.", "The shares of the highest filled and the lowest empty state are means over any states that are degenerate with them. Those within 0.3 eV can differ, since a flatter band nearby can outweigh that state.", "The empty d shell of Cs isn't projected on, so the other atoms' shares take in part of that weight.", "These states are calculated without spin–orbit coupling, which would split Cs 5p.", "The remaining notes are on the crystal's structure and ground state.", "The gap in r²SCAN+rVV10 is typically 20 to 30% too narrow, by our tests."], "caution": "Some of these results are doubtful; see the notes after them.", "values": {"filled_shells": {"Cs 5p": {"electrons_per_atom": 5.9, "centre_eV": -10.17, "lower_mark_eV": -10.3, "upper_mark_eV": -10.1}, "K 3p": {"electrons_per_atom": 6.0, "centre_eV": -14.92, "lower_mark_eV": -15.0, "upper_mark_eV": -14.8}, "As 4s": {"electrons_per_atom": 1.8, "centre_eV": -8.4, "lower_mark_eV": -8.5, "upper_mark_eV": -8.3}, "As 4p": {"electrons_per_atom": 4.8, "centre_eV": -0.39, "lower_mark_eV": -0.8, "upper_mark_eV": -0.1}}, "shares_within_0.3_eV_of_the_valence_band_top_percent": {"As 4p": 88, "the rest": 12}, "shares_within_0.3_eV_of_the_conduction_band_bottom_percent": {"As 4s": 11, "As 4p": 4, "the rest": 85}, "shares_of_the_highest_filled_state_percent": {"As 4p": 94, "the rest": 6}, "shares_of_the_lowest_empty_state_percent": {"As 4s": 26, "the rest": 74}}, "structure": {"cell": {"a": 8.183}, "sites": [["Cs", "4a", 0, 0, 0], ["K", "8c", 0.25, 0.25, 0.25], ["As", "4b", 0.5, 0.5, 0.5]], "relaxed_in": "r²SCAN+rVV10", "starting_structure": "a calculated one from the Alexandria database"}, "ground_state": {"method": "r²SCAN+rVV10", "program": "our DFT code", "energy_above_hull_meV_per_atom": 0, "magnetic_order": "none"}, "notes_on_the_results": {"notes": ["The highest energy at which Cs 5p holds most of the states is −10.12 eV, and the next band begins 1.50 eV above that. The highest energy at which K 3p holds most of the states is −14.82 eV, and the next band begins 4.50 eV above that.", "The rest of the states lies in shells that aren't named, such as most elements' outer s, or in no orbital, as between the atoms. At the conduction-band bottom it is so large that the named shells are a poor description. Most metals' empty p shells aren't projected on, so their neighbours' counts and shares take in part of that weight.", "The remaining notes are on the crystal's structure and ground state.", "Learned potentials relaxed some other structures of this formula and put them higher, and DFT didn't calculate them, so one may still be lower."]}, "run_times": {"this_property": ["Our DFT code, r²SCAN+rVV10 single point with density of states (4 atoms, 6×6×6 k-mesh, 12×12×12 k-mesh for the density of states): 21 s on 4 vCPUs (Intel Xeon)."]}}